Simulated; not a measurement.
{"formula": "CsKFeBr4", "space_group": "P-1", "property": "magnetic ordering temperature, exchange couplings and magnons", "method": {"name": "r²SCAN+U+rVV10 (U = 2.5 eV on Fe) fit to collinear orders' energies, with a classical Monte Carlo", "program": "The DFT code and UppASD 6.0.2", "known_error": "On oxides and fluorides with a U it was mostly too low, and came within a quarter of the measured ordering temperature for 7 of 9 in our first test but only 1 of 11 in a second, where it gave 0.1 to 2 times the measured one, and it was far too high for a ferromagnetic iodide."}, "notes": ["The couplings are from the energies of collinear orders, with the relaxed crystal held. 18 runs were made, in cells of up to 56 atoms. The k-meshes have 8 to 18 points.", "The Curie–Weiss temperature is much rougher than an ordering temperature, and can have the wrong sign where couplings compete.", "A coupling's neighbours are the number of such pairs that an atom of its first site has, on average.", "With the same couplings, quantum spins S would have mean-field and Curie–Weiss temperatures (S + 1)/S times as large as these classical ones.", "With a U the couplings and magnons may still be too strong. Classical spins order too low, which can hide that in the temperature.", "The remaining notes are on the crystal's structure and ground state.", "In our tests on five chlorides and bromides, the gap in r²SCAN with a U was up to 1.5 eV too narrow.", "r²SCAN+U+rVV10 can choose the wrong magnetic order, or give one to a crystal that really has none.", "With a U, an order of the d orbitals can distort a crystal far more than it really does."], "caution": "Some of these results are doubtful; see the notes after them.", "values": {"neel_temperature_K": null, "mean_field_temperature_K": 3.4, "curie_weiss_temperature_K": -5.8, "model_keeps_the_order": true, "magnon_bandwidth_meV": 0.59, "fastest_magnon_speed_km_per_s": 0.55, "mean_spins_with_what_they_induce_μB": {"Fe": 4.0}, "chief_couplings": [{"pair": "Fe–Fe", "distance_Å": 6.12, "neighbours": 1, "spins": "opposed", "J_meV": -0.04}, {"pair": "Fe–Fe", "distance_Å": 6.66, "neighbours": 2, "spins": "opposed", "J_meV": -0.01}, {"pair": "Fe–Fe", "distance_Å": 6.73, "neighbours": 1, "spins": "opposed", "J_meV": -0.3}, {"pair": "Fe–Fe", "distance_Å": 6.73, "neighbours": 1, "spins": "parallel", "J_meV": -0.13}, {"pair": "Fe–Fe", "distance_Å": 6.8, "neighbours": 1, "spins": "parallel", "J_meV": -0.18}, {"pair": "Fe–Fe", "distance_Å": 6.95, "neighbours": 1, "spins": "opposed", "J_meV": -0.26}, {"pair": "Fe–Fe", "distance_Å": 7.58, "neighbours": 2, "spins": "opposed", "J_meV": -0.28}, {"pair": "Fe–Fe", "distance_Å": 9.37, "neighbours": 1, "spins": "opposed", "J_meV": -0.01}]}, "structure": {"cell": {"a": 6.661, "b": 7.582, "c": 9.876, "alpha": 89.33, "beta": 75.15, "gamma": 87.82}, "sites": [["Cs", "2i", 0.2237, 0.2511, 0.0883], ["K", "2i", 0.3396, 0.7714, 0.4661], ["Fe", "2i", 0.1106, 0.2507, 0.7086], ["Br", "2i", 0.17, 0.2328, 0.4526], ["Br", "2i", 0.2427, 0.7469, 0.1452], ["Br", "2i", 0.293, 0.9859, 0.77], ["Br", "2i", 0.2953, 0.5095, 0.748]], "relaxed_in": "r²SCAN+U+rVV10 (U = 2.5 eV on Fe)", "starting_structure": "a calculated one from the Alexandria database"}, "ground_state": {"method": "r²SCAN+U+rVV10", "program": "dft", "energy_above_hull_meV_per_atom": 34, "magnetic_order": "antiferromagnetic"}, "notes_on_the_results": {"notes": ["They are fitted to E = −Σ J e·e over pairs of unit vectors, so a positive J favours parallel spins. There are 10 couplings, out to 9.4 Å, which take in those of longer bonds. Of the couplings, 2 are too small to tell from none, and taken as none. The fit misses the energies by 0.00 meV per spin, where those energies span 1.2 meV per spin.", "All of one atom's couplings add up to: Fe +0.87 meV. In such a sum each counts as positive where it favours this order. In the model, parallel spins lie 1.2 meV per spin above this order, with the structure held.", "This order isn't quite stable in the model, but cooling it in UppASD finds nothing that is lower by a thousandth of its energy.", "In a classical Monte Carlo (UppASD) it orders at 1.7 K, against 3.4 K in mean field. In one direction the order has next to no stiffness, so the Monte Carlo's figure depends much on the shape of the sample that was simulated, and isn't given as a value.", "The magnons are from linear spin-wave theory without anisotropy. The long waves' speed in the slowest direction couldn't be settled.", "The remaining notes are on the crystal's structure and ground state.", "The crystal's relaxation began in space group P2_1/m with 14 atoms in the primitive cell, and didn't keep that symmetry."]}, "run_times": {"this_property": ["r²SCAN+U+rVV10 single point, 18 runs (spin-polarised): from 24 s (28 atoms, 18 k-points) to 80 s (56 atoms, 8 k-points) on 16 vCPUs (Intel Xeon), summing to 16 min.", "UppASD, classical Heisenberg Monte Carlo temperature scan with the model's ground state and spin waves (4 spins and 20 couplings per cell, supercells of some thousands of spins): 39 s on 16 vCPUs (AMD EPYC).", "Together these used 4.4 vCPU-hours."]}}